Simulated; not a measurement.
{"formula": "TaMnIrGa", "space_group": "F-43m", "property": "elastic stiffness", "method": {"name": "r²SCAN, from the stresses under strains of about 1% with the atoms relaxed, at 0 K", "program": "dft", "known_error": "In our tests of r²SCAN on semiconductors and insulators without moments, the bulk modulus was typically 6% from the measured one (167 crystals), and the shear modulus 4%, mostly too high (57). The strained cells have tetrahedra with Blöchl's correction."}, "notes": ["The constants are the independent ones, in Voigt's notation.", "The first three moduli are a polycrystal's, as Hill's means of Reuss's and Voigt's bounds, and they give the sound speeds and the Debye temperature. The hydrostatic bulk modulus is a single crystal's, in the limit of zero pressure. The minimum conductivity is Cahill's estimate of what vibrations alone would carry in the same solid fully disordered, at high temperature, and isn't the crystal's.", "An elastically stable crystal can still have unstable vibrations.", "The values leave out spin–orbit coupling.", "The remaining notes are on the crystal's structure and ground state.", "In an intermetallic compound, boride, carbide or silicide of a transition metal, the gap in r²SCAN can be too wide as well as too narrow."], "structure": {"cell": {"a": 6.085}, "sites": [["Ta", "4a", 0, 0, 0], ["Mn", "4c", 0.25, 0.25, 0.25], ["Ir", "4d", 0.75, 0.75, 0.75], ["Ga", "4b", 0.5, 0.5, 0.5]], "relaxed_in": "r²SCAN", "starting_structure": "a calculated one from the Open Quantum Materials Database"}, "values": {"bulk_modulus_GPa": 255, "shear_modulus_GPa": 126, "young_modulus_GPa": 324, "poisson_ratio": 0.29, "elastically_stable": true, "elastic_constants_GPa": {"C11": 398, "C12": 184, "C44": 140}, "density_g_per_cm3": 14.7, "hydrostatic_bulk_modulus_GPa": 255, "bulk_modulus_bounds_GPa": [255, 255], "shear_modulus_bounds_GPa": [125, 127], "universal_anisotropy_index": 0.09, "bulk_over_shear_modulus": 2.03, "young_moduli_along_x_y_z_GPa": [282, 282, 282], "linear_compressibilities_along_x_y_z_per_TPa": [1.31, 1.31, 1.31], "longitudinal_sound_speed_km_per_s": 5.37, "transverse_sound_speed_km_per_s": 2.93, "mean_sound_speed_km_per_s": 3.27, "debye_temperature_K": 403, "minimum_lattice_thermal_conductivity_W_per_m_K": 1.1}, "ground_state": {"method": "r²SCAN", "program": "dft", "energy_above_hull_meV_per_atom": 75, "magnetic_order": "none"}, "run_times": {"this_property": ["r²SCAN relaxation in a fixed cell for the elastic constants, 2 runs (4 atoms, 17×17×17 k-mesh, 5 steps): 18 to 20 s each on 16 vCPUs (AMD EPYC)."]}}